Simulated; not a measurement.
{"formula": "Y2Ge2O7", "space_group": "P4_32_12", "property": "large polarons", "method": {"name": "r²SCAN, by Fröhlich's model and Feynman's solution of it, from the band masses, the Born charges and the vibrations at Γ", "program": "dft", "known_error": "In our tests on six simple semiconductors and halides, the electrons' coupling lay within 20% of the value that follows from measurements in five (listed by Devreese, arXiv:cond-mat/0004497) and was half of it in CuCl (whose measured phonon we took from memory), and holes, edges of d or f bands and compounds of Pb, Bi or Po weren't tested."}, "notes": ["Masses are in electron masses, at the polar phonons' energy from each band edge, and α is the Fröhlich coupling. The model leaves out short-range forces, which can trap a carrier whatever its α.", "The remaining notes are on the crystal's structure and ground state.", "A real form can lie above another if it is made at high pressure or temperature. DFT can also misrank two forms, as r²SCAN puts rutile above anatase, and hcp Co above bcc.", "The gap in r²SCAN is typically 20 to 30% too narrow, by our tests."], "structure": {"cell": {"a": 6.814, "c": 12.412}, "sites": [["Y", "8b", 0.1244, 0.3528, 0.385], ["Ge", "8b", 0.0994, 0.1525, 0.8696], ["O", "4a", 0.1959, 0.1959, 0], ["O", "8b", 0.0313, 0.0771, 0.6264], ["O", "8b", 0.0626, 0.6619, 0.3214], ["O", "8b", 0.1431, 0.3152, 0.205]], "relaxed_in": "r²SCAN", "starting_structure": "a measured one from the Crystallography Open Database"}, "values": {"electron_frohlich_coupling": 2.0, "electron_polaron_binding_meV": 133, "electron_polaron_mass_m_e": 0.71, "hole_frohlich_coupling": 8.41, "hole_polaron_binding_meV": null, "hole_polaron_mass_m_e": null, "mean_longitudinal_polar_phonon_meV": 65}, "ground_state": {"method": "r²SCAN", "program": "dft", "energy_above_hull_meV_per_atom": 8, "magnetic_order": "none"}, "notes_on_the_results": {"notes": ["ε∞ is 3.49 and ε₀ is 10.8, and 1/ε∞ − 1/ε₀, as a mean over directions, is 0.194. The longitudinal polar modes that screen most lie between 34 and 110 meV. One mean stands for them only roughly.", "Electrons, at Γ: the conductivity mass is 0.48, and α uses ⟨√m⟩² = 0.47. Summed over the polar modes, α is 2.00, and with a mean phonon of 65 meV the length √(ħ/2mω) is 11.1 Å. The polaron is bound by 133 meV, and its mass is 0.71.", "Holes, at Γ: the conductivity mass is 13, and α uses ⟨√m⟩² = 8.5. Summed over the polar modes, α is 8.41, and with a mean phonon of 65 meV the length √(ħ/2mω) is 2.6 Å. The polaron is bound by 674 meV, and its mass is 640. With the band's anisotropy, the coupling adds to the polaron's mass, to first order, as α = 9.66 would in a round band. By direction and band, the masses run from about 3.7 to 20 or more, so one mass stands for them only roughly. The polaron's binding and mass count as no value, since so strongly coupled a carrier may well trap itself and hop, which a large polaron's model doesn't describe. Many carriers would lie further from the edge than the band was followed, so the conductivity mass and the polaron's mass are rough.", "Each band within 0.12 eV of an edge is calculated out to 0.4 Å⁻¹ from it, and interpolated smoothly between the calculated directions. The conductivity mass is from the carriers' mean squared speed in those bands, by Boltzmann's weights. Their kT is set to two fifths of the phonons' energy, so that a parabolic band's current would be carried at that energy.", "For the coupling and the range of masses, a band is taken as a parabola in each direction, which understates α and the polaron's mass where it flattens further out. Where it doesn't reach the phonons' energy, the parabola is fitted where it comes nearest to that, and is rough. In the coupling, a split-off band counts by its Boltzmann factor at 300 K, or is left out if it's over 0.04 eV away and flat in some direction. A polaron's mass is the conductivity mass times the factor that Feynman's whole solution gives for the ellipsoid that best fits its band.", "The remaining notes are on the crystal's structure and ground state.", "The crystal lies 8 meV per atom above another structure of this formula, one from the Materials Project in space group Fd-3m."]}, "run_times": {"this_property": ["r²SCAN DFPT Γ-point phonons, permittivity and Born charges with their ground state (44 atoms, 16 k-points, 16-point k-mesh for the field's response in a reduced basis): 25 min on 16 vCPUs (AMD EPYC).", "r²SCAN single point with band energies, 2 runs (44 atoms, 16 k-points): 64 s (bands at 49 k-points) and 7.2 min (bands at 169 k-points) on 16 vCPUs.", "Together these used 8.8 vCPU-hours."]}}